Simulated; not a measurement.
{"formula": "Ba3BiP", "space_group": "P2_1/c", "property": "orbital make-up of the electronic states", "method": {"name": "r²SCAN+rVV10, with Löwdin's projections of the states", "program": "our DFT code", "known_error": "In our tests on 61 crystals, our DFT code and VASP agreed within 0.05 eV on a centre and 1 point on a share nine times in ten, but another choice of orbitals often changes a share by 10 to 60% of itself, and typically moves a centre by 0.1 eV, or by 0.3 for an early metal's d and 0.7 for a metal's p."}, "notes": ["Our DFT code projects the states on free atoms' orbitals, made orthogonal by Löwdin's method, and our own script averages over energy, so counts and shares are approximate.", "A shell's centre is the mean energy of the middle 80% of its filled states, over all its element's atoms, and its marks are the means around their 10% and 90% points. Its count includes its share of the bonds, so a formally empty shell has one too.", "Energies are from the valence-band top, and states are counted down to −17 eV. A shell may have gaps between its marks, so its centre is a mean and needn't be a level. Weight in a distant band can pull a mark far out, and the centre too.", "The shares of the highest filled and the lowest empty state are means over any states that are degenerate with them. Those within 0.3 eV can differ, since a flatter band nearby can outweigh that state.", "The rest of the states lies in shells that aren't named, such as most elements' outer s, or in no orbital, as between the atoms. At the lowest empty state it is so large that the named shells are a poor description. Most metals' empty p shells aren't projected on, so their neighbours' counts and shares take in part of that weight.", "The empty d shell of Ba is projected on for the shares, and not for the counts.", "The d shell of Ba is wide enough to take in part of the neighbours' states, so its weight in the filled states can be too high.", "These states are calculated without spin–orbit coupling, which would split Ba 5p and Bi 6p.", "The remaining notes are on the crystal's structure and ground state.", "With spin–orbit coupling a gap in r²SCAN+rVV10 is usually too narrow, so it needn't be nearer the real one than the gap without."], "caution": "The crystal's structure or ground state is in some doubt; see the notes after the results.", "structure": {"cell": {"a": 9.707, "b": 8.993, "c": 9.406, "beta": 100.88}, "sites": [["Ba", "4e", 0.0425, 0.0044, 0.2165], ["Ba", "4e", 0.2552, 0.6091, 0.0757], ["Ba", "4e", 0.3703, 0.2083, 0.9771], ["Bi", "4e", 0.4038, 0.5655, 0.7613], ["P", "4e", 0.0654, 0.2148, 0.5156]], "relaxed_in": "r²SCAN+rVV10", "starting_structure": "a calculated one from the Alexandria database"}, "values": {"filled_shells": {"Ba 5p": {"electrons_per_atom": 6.0, "centre_eV": -13.4, "lower_mark_eV": -13.8, "upper_mark_eV": -13.0}, "Bi 6s": {"electrons_per_atom": 1.8, "centre_eV": -9.44, "lower_mark_eV": -10.0, "upper_mark_eV": -9.4}, "Bi 6p": {"electrons_per_atom": 4.9, "centre_eV": -0.94, "lower_mark_eV": -1.7, "upper_mark_eV": -0.3}, "P 3p": {"electrons_per_atom": 5.0, "centre_eV": -0.86, "lower_mark_eV": -1.7, "upper_mark_eV": -0.2}}, "shares_within_0.3_eV_of_the_valence_band_top_percent": {"P 3p": 49, "Bi 6p": 26, "Ba 5d": 20, "the rest": 5}, "shares_within_0.3_eV_of_the_conduction_band_bottom_percent": {"Ba 5d": 75, "Bi 6p": 6, "P 3p": 3, "Bi 6s": 1, "the rest": 15}, "shares_of_the_highest_filled_state_percent": {"P 3p": 63, "Ba 5d": 20, "Bi 6p": 12, "the rest": 5}, "shares_of_the_lowest_empty_state_percent": {"Ba 5d": 34, "Bi 6s": 11, "Bi 6p": 6, "P 3p": 3, "the rest": 47}}, "ground_state": {"method": "r²SCAN+rVV10", "program": "our DFT code", "energy_above_hull_meV_per_atom": 35, "magnetic_order": "none"}, "notes_on_the_results": {"notes": ["The highest energy at which Ba 5p holds most of the states is −12.89 eV, and the next band begins 3.20 eV above that.", "The remaining notes are on the crystal's structure and ground state.", "The crystal lies 35 meV per atom above another structure of this formula, one built by analogy with a form of Ca₃BiP, in space group Pnma.", "Spin–orbit coupling narrows the gap in r²SCAN+rVV10 little, if at all. In our tests on such compounds of Pb, Bi or Po, that gap was typically 20 to 30% narrower than HSE06's, which may itself be too wide."]}, "run_times": {"this_property": ["Our DFT code, r²SCAN+rVV10 single point with density of states, 2 runs (20 atoms, 48 k-points, 252-point k-mesh for the density of states): 1.8 min each on 16 vCPUs (AMD EPYC).", "Of these, the runs added for the analysis of the shells (methods run: r²SCAN+rVV10) used 29 vCPU-minutes.", "Of these, the runs added for the analysis of the band edges (methods run: r²SCAN+rVV10) used 29 vCPU-minutes.", "A calculation may also rest on runs that weren't added for it."]}}